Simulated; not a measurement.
{"formula": "C14H11DyN2O11", "space_group": "P-1", "property": "band gap", "method": {"name": "HSE06, without phonons or spin–orbit coupling", "program": "our DFT code", "known_error": "In our tests on six semiconductors with 4f electrons in the core, HSE06's gap was narrower than the measured one, mostly an edge of absorption, by 0.35 eV on average and by up to 0.6."}, "notes": ["Real 4f levels can lie within the gap, and absorb light below it.", "Coordinates of k are in the reciprocal axes of the conventional cell.", "The remaining notes are on the crystal's structure and ground state.", "Dy is calculated as trivalent, with its 4f electrons held in the core, so their moment and levels are left out. Its PAW file is pslibrary's, regenerated with an added f projector that was set by agreement with VASP."], "structure": {"cell": {"a": 9.124, "b": 9.067, "c": 9.133, "alpha": 87.92, "beta": 86.56, "gamma": 86.32}, "sites": [["N", "2i", 0.1236, 0.3664, 0.2707], ["N", "2i", 0.1685, 0.6238, 0.1493], ["H", "2i", 0.023, 0.9403, 0.5872], ["H", "2i", 0.1033, 0.038, 0.8142], ["H", "2i", 0.1561, 0.9898, 0.0784], ["H", "2i", 0.25, 0.8029, 0.6745], ["H", "2i", 0.3019, 0.1937, 0.9459], ["H", "2i", 0.3289, 0.4874, 0.4639], ["H", "2i", 0.3969, 0.1234, 0.0628], ["H", "2i", 0.4081, 0.18, 0.6705], ["H", "2i", 0.3959, 0.6357, 0.4027], ["H", "2i", 0.3907, 0.8996, 0.4367], ["H", "2i", 0.5068, 0.8056, 0.5334], ["Dy", "2i", 0.3686, 0.4175, 0.1492], ["C", "2i", -0.0013, 0.5511, 0.7595], ["C", "2i", 0.0182, 0.8321, 0.6399], ["C", "2i", 0.0252, 0.1324, 0.8263], ["C", "2i", 0.0309, 0.6054, 0.2018], ["C", "2i", 0.0689, 0.271, 0.7785], ["C", "2i", 0.1162, 0.8837, 0.1143], ["C", "2i", 0.1153, 0.2304, 0.3297], ["C", "2i", 0.1363, 0.6137, 0.7494], ["C", "2i", 0.144, 0.7549, 0.6856], ["C", "2i", 0.2103, 0.7576, 0.1063], ["C", "2i", 0.2137, 0.2777, 0.6952], ["C", "2i", 0.2598, 0.1511, 0.3653], ["C", "2i", 0.2724, 0.5463, 0.8166], ["C", "2i", 0.3647, 0.7642, 0.0397], ["O", "2i", 0.2323, 0.3631, 0.5905], ["O", "2i", 0.2547, 0.4536, 0.9211], ["O", "2i", 0.2553, 0.03, 0.4336], ["O", "2i", 0.3062, 0.1861, 0.052], ["O", "2i", 0.3138, 0.1783, 0.7401], ["O", "2i", 0.3576, 0.5429, 0.375], ["O", "2i", 0.3754, 0.217, 0.3254], ["O", "2i", 0.3926, 0.5945, 0.7688], ["O", "2i", 0.4001, 0.8789, 0.9743], ["O", "2i", 0.4475, 0.6442, 0.0525], ["O", "2i", 0.4622, 0.8117, 0.4371]], "relaxed_in": "r²SCAN+rVV10", "starting_structure": "a measured one from the Crystallography Open Database"}, "values": {"band_gap_eV": 3.84, "gap_type": "indirect", "valence_top_at": "zone-boundary point k = (0, 0.5, 0.5)", "conduction_bottom_at": "zone-boundary point k = (0, 0, 0.5)", "least_direct_gap_eV": 3.9, "least_direct_gap_at": "zone-boundary point k = (0, 0.5, 0.5)"}, "ground_state": {"method": "r²SCAN+rVV10", "program": "our DFT code", "energy_above_hull_meV_per_atom": 159, "band_gap_eV": 3.01, "magnetic_order_without_4f_moments": "none"}, "notes_on_the_results": {"notes": ["The remaining notes are on the crystal's structure and ground state.", "Its volume ends 5% smaller than in the measured structure from which it began. The calculation leaves out thermal and zero-point expansion."]}, "run_times": {"this_property": ["Our DFT code, HSE06 single point with band energies (78 atoms, 8 k-points, bands at 6 k-points): 7.3 min on 32 vCPUs (AMD EPYC)."]}}